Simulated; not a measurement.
{"formula": "Na3Mn2Se4", "space_group": "C2/c", "property": "band gap", "method": {"name": "HSE06, without phonons or spin–orbit coupling", "program": "dft", "known_error": "In our tests on 44 magnetic insulators of 3d metals, HSE06 missed the measured gap, mostly an edge of absorption, by 0.7 eV on average, and was usually too wide."}, "notes": ["Whether the gap is direct is judged in the zone of the magnetic cell, which is twice as large as the crystal's primitive cell and folds its bands.", "HSE06 can hold up moments and open a false gap in a compound that is really a metal, as many with one d electron or a mixed valence are.", "The remaining notes are on the crystal's structure and ground state.", "r²SCAN+rVV10 can choose the wrong magnetic order, or give one to a crystal that really has none."], "caution": "The crystal's structure or ground state is in some doubt; see the notes after the results.", "values": {"band_gap_eV": 0.75, "gap_type": "indirect, but nearly direct", "least_direct_gap_eV": 0.78}, "structure": {"cell": {"a": 13.105, "b": 10.182, "c": 6.345, "beta": 92.75}, "sites": [["Na", "4e", 0, 0.104, 0.25], ["Na", "8f", 0.1171, 0.3714, 0.975], ["Mn", "8f", 0.206, 0.1284, 0.5815], ["Se", "8f", 0.1121, 0.332, 0.486], ["Se", "8f", 0.155, 0.0874, 0.9405]], "relaxed_in": "r²SCAN+rVV10", "starting_structure": "a calculated one from the Alexandria database"}, "ground_state": {"method": "r²SCAN+rVV10", "program": "dft", "energy_above_hull_meV_per_atom": 20, "band_gap_eV": 0.37, "magnetic_order": "antiferromagnetic"}, "notes_on_the_results": {"notes": ["The remaining notes are on the crystal's structure and ground state.", "In its magnetic order, a distortion shifts atoms by up to 0.02 Å, which is averaged out in the structure that is given."]}, "run_times": {"this_property": ["HSE06 single point with band energies, 2 runs (36 atoms, 8 k-points, bands at 9 k-points, spin-polarised): 5.3 to 5.6 min each on 32 vCPUs (Intel Xeon).", "PBEsol+U single point, 2 runs (36 atoms, 4 k-points, spin-polarised): 21 to 24 s each on 4 vCPUs (Intel Xeon).", "PBEsol+U search for the lowest filling of the orbitals (36 atoms, 4 k-points, spin-polarised, light settings): 39 s on 4 vCPUs (Intel Xeon).", "Together these used 5.9 vCPU-hours."]}}